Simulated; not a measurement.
{"material": "amorphous Si₀.₇Ca₀.₃O₁.₇ on Si", "family": "amorphous insulators on silicon, germanium and other cubic channels", "design": {"channel": "Si", "host": "Si", "guest": "Ca", "share": 0.3, "nitrogen": 0}, "what": "one periodic stack of amorphous Si₀.₇Ca₀.₃O₁.₇ and Si(001), with two interfaces", "formula": "Ca14O96Si121", "method": "A stack is periodic, with two abrupt interfaces on Si(001), and has no native oxide, interlayer, hydrogen or fixed charge. The insulator has just enough extra anions to take the electrons of the faces' cut bonds. The insulator was melted and quenched between the faces by the learned potential PET-MAD, with every mass set to 25 u, under restraints that keep the channel whole, its back bonds free of anions, the anions apart and the film unpolarised. Then r²SCAN relaxed it for up to about eight steps at one k-point, with the channel's inner planes held, and lined up the two sides by the potentials at their atoms. The insulator's edges are medians over 6 cells of the glass alone, which PET-MAD quenched and r²SCAN relaxed. They are from PBE0 with 1/ε∞ of exact exchange, in one snapshot of PET-MAD's zero-point and 300 K vibrations. The channel's edges are HSE06's at r²SCAN's lattice, with the valence edge raised as spin–orbit coupling raises r²SCAN's. The code is our DFT code, but for the channel's lattice and spin–orbit shift and the glass's ε∞, which are VASP's.", "check_against_measurements": {"summary": "This method failed its check, against internal photoemission from one group on 12 channels and photoemission from seven groups on silicon. Between channels, a change in the insulator's conduction edge over the channel's valence edge was 0.68 eV off (root mean square), where 0.5 was allowed and predicting no change gives 0.70. A change of insulator was 0.69 eV off for electrons, against 0.64, and 0.87 for holes, against 0.92. Without silica, both were about twice as far off as predicting no change. Against internal photoemission, the conduction edges of insulators other than silica lay 0.5 eV too low on silicon, on average, and 0.5 eV too high on germanium. Barriers for holes were 0.7 eV too high on average, and Al₂O₃'s and HfO₂'s on silicon 0.9 to 2.3 eV too high. Nine of the alloy channels weren't compared, SiGe among them. The channel's gap, which the barrier for electrons subtracts, is unchecked, as are the density, the permittivity and the bonds.", "properties": {}}, "caveats": ["The potential feels no long-range field, and it sets where the ions near the interface end up, and so the interface's dipole. Melting eight pairs again in r²SCAN moved their mean barriers by up to 0.7 eV, and the standard errors leave that out.", "A stack has a gap if r²SCAN gives it over 0.3 eV at its one k-point. The others are averaged in, and the mean is unsound if they are the majority.", "By our own rule, a cell is partly crystallised if its cations' strongest Bragg peak is over half a perfect crystal's. Glassy ones have 0.15 to 0.4 of it, and some lie between.", "The hybrid's gaps of these glasses can miss those of real films by about 2 eV either way. Silica's is 9.9 eV against a measured 8.9 (Afanas'ev and Stesmans, 2000)."], "against_photoemission": "This very pair wasn't compared. In the check's SiO₂ on Si, the insulator's conduction edge over the channel's valence edge is 0.11 eV below the median of 3 series of measurements (whose values span 0.2 eV), and the barrier for holes is 1.13 eV above the median of 5 series of measurements (whose values span 0.5 eV). This design may miss by another amount.", "this_stack": {"electron_barrier_ev": 2.434, "hole_barrier_ev": 4.673, "r2scan_gap_at_one_k_point_ev": 1.078}, "mean_of_all_stacks": {"electron_barrier_ev": 2.419, "hole_barrier_ev": 4.687, "percent_with_a_gap": 100.0}, "partly_crystallised": false, "strongest_bragg_peak_of_the_cations": 0.188, "mean_atom_of_the_channel_faces": {"bonds_to_insulator_anions": 2.0, "bonds_to_insulator_cations": 0.0, "bonds_along_the_face": 0.0, "share_with_under_four_bonds": 0.0}, "largest_force_left_ev_angstrom": 0.075, "quench_ps": 13.8, "structure_from_learned_potential": {"lattice_angstrom": [[10.88, 0.0, 0.0], [0.0, 10.88, 0.0], [0.0, 0.0, 33.283]], "sites_fractional": [["Si", 0.0482, 0.0164, 0.4108], ["Si", 0.2337, 0.24, 0.4086], ["Si", 0.0332, 0.5176, 0.4107], ["Si", 0.2348, 0.7352, 0.4083], ["Si", 0.5347, 0.0105, 0.4131], ["Si", 0.7335, 0.2342, 0.4106], ["Si", 0.5278, 0.5223, 0.4088], ["Si", 0.7369, 0.7229, 0.4113], ["Si", 0.1311, 0.3792, 0.3665], ["Si", 0.3855, 0.1245, 0.3728], ["Si", 0.1345, 0.8759, 0.3656], ["Si", 0.3804, 0.6267, 0.3692], ["Si", 0.6292, 0.3751, 0.3687], ["Si", 0.8874, 0.1256, 0.3725], ["Si", 0.6341, 0.8715, 0.3694], ["Si", 0.8831, 0.621, 0.3705], ["Si", 0.0008, 0.2528, 0.3279], ["Si", 0.2598, 0.0049, 0.3276], ["Si", 0.9991, 0.7522, 0.3276], ["Si", 0.2566, 0.5029, 0.3267], ["Si", 0.5003, 0.2508, 0.3283], ["Si", 0.7575, 0.0022, 0.329], ["Si", 0.5025, 0.7533, 0.3278], ["Si", 0.7551, 0.5006, 0.328], ["Si", 0.125, 0.125, 0.286], ["Si", 0.375, 0.375, 0.286], ["Si", 0.125, 0.625, 0.286], ["Si", 0.375, 0.875, 0.286], ["Si", 0.625, 0.125, 0.286], ["Si", 0.875, 0.375, 0.286], ["Si", 0.625, 0.625, 0.286], ["Si", 0.875, 0.875, 0.286], ["Si", 0.0, 0.0, 0.2452], ["Si", 0.25, 0.25, 0.2452], ["Si", 0.0, 0.5, 0.2452], ["Si", 0.25, 0.75, 0.2452], ["Si", 0.5, 0.0, 0.2452], ["Si", 0.75, 0.25, 0.2452], ["Si", 0.5, 0.5, 0.2452], ["Si", 0.75, 0.75, 0.2452], ["Si", 0.125, 0.375, 0.2043], ["Si", 0.375, 0.125, 0.2043], ["Si", 0.125, 0.875, 0.2043], ["Si", 0.375, 0.625, 0.2043], ["Si", 0.625, 0.375, 0.2043], ["Si", 0.875, 0.125, 0.2043], ["Si", 0.625, 0.875, 0.2043], ["Si", 0.875, 0.625, 0.2043], ["Si", 0.0, 0.25, 0.1634], ["Si", 0.25, 0.0, 0.1634], ["Si", 0.0, 0.75, 0.1634], ["Si", 0.25, 0.5, 0.1634], ["Si", 0.5, 0.25, 0.1634], ["Si", 0.75, 0.0, 0.1634], ["Si", 0.5, 0.75, 0.1634], ["Si", 0.75, 0.5, 0.1634], ["Si", 0.125, 0.125, 0.1226], ["Si", 0.375, 0.375, 0.1226], ["Si", 0.125, 0.625, 0.1226], ["Si", 0.375, 0.875, 0.1226], ["Si", 0.625, 0.125, 0.1226], ["Si", 0.875, 0.375, 0.1226], ["Si", 0.625, 0.625, 0.1226], ["Si", 0.875, 0.875, 0.1226], ["Si", 0.0037, 0.9999, 0.0815], ["Si", 0.24, 0.2558, 0.0835], ["Si", 0.992, 0.5099, 0.0819], ["Si", 0.2484, 0.7481, 0.0808], ["Si", 0.4957, 0.0064, 0.0827], ["Si", 0.749, 0.2496, 0.08], ["Si", 0.5043, 0.5002, 0.08], ["Si", 0.7428, 0.7513, 0.0815], ["Si", 0.1241, 0.3905, 0.0433], ["Si", 0.3584, 0.1257, 0.0444], ["Si", 0.12, 0.87, 0.0392], ["Si", 0.3796, 0.6292, 0.0396], ["Si", 0.6237, 0.3717, 0.0364], ["Si", 0.8847, 0.1279, 0.0405], ["Si", 0.6233, 0.8862, 0.0422], ["Si", 0.8561, 0.6206, 0.0387], ["Si", 0.9946, 0.2775, 0.0025], ["Si", 0.2671, 0.9776, 0.0006], ["Si", 0.9593, 0.7714, 0.0025], ["Si", 0.2676, 0.4877, 0.0002], ["Si", 0.4582, 0.2679, 0.0043], ["Si", 0.7693, 0.9901, 0.0019], ["Si", 0.4869, 0.7778, 0.0013], ["Si", 0.7703, 0.4667, 0.9912], ["Ca", 0.4224, 0.8161, 0.9139], ["O", 0.4439, 0.6102, 0.8921], ["O", 0.6304, 0.6228, 0.4247], ["O", 0.2065, 0.013, 0.808], ["O", 0.6645, 0.1286, 0.5074], ["O", 0.7488, 0.356, 0.8115], ["O", 0.1828, 0.6077, 0.7657], ["O", 0.9345, 0.6466, 0.5065], ["Ca", 0.2656, 0.4747, 0.7206], ["O", 0.0694, 0.1223, 0.8989], ["O", 0.5852, 0.6122, 0.709], ["Si", 0.6231, 0.0586, 0.7524], ["O", 0.889, 0.8795, 0.5188], ["Si", 0.0581, 0.9814, 0.8138], ["O", 0.0457, 0.8986, 0.8557], ["O", 0.0872, 0.2388, 0.9659], ["O", 0.8412, 0.5311, 0.8521], ["Ca", 0.8927, 0.9178, 0.7204], ["Ca", 0.0128, 0.0502, 0.5487], ["Ca", 0.4069, 0.8381, 0.4987], ["Si", 0.6198, 0.6503, 0.5534], ["O", 0.3725, 0.8749, 0.986], ["O", 0.9621, 0.1907, 0.5932], ["O", 0.0102, 0.9432, 0.4505], ["Si", 0.4032, 0.4509, 0.6193], ["Si", 0.1342, 0.0624, 0.6959], ["O", 0.6879, 0.0151, 0.7102], ["O", 0.6108, 0.947, 0.6367], ["O", 0.462, 0.2505, 0.487], ["O", 0.7306, 0.5784, 0.7786], ["O", 0.4754, 0.7552, 0.6527], ["Si", 0.3627, 0.1791, 0.7305], ["Si", 0.659, 0.3709, 0.5752], ["Ca", 0.9414, 0.4479, 0.5103], ["Si", 0.7759, 0.2301, 0.5012], ["Si", 0.7264, 0.5013, 0.8189], ["O", 0.4927, 0.1692, 0.9699], ["O", 0.3452, 0.6826, 0.7145], ["O", 0.5549, 0.7319, 0.7757], ["Si", 0.5324, 0.8368, 0.6171], ["O", 0.6483, 0.3598, 0.7372], ["O", 0.3372, 0.4476, 0.5145], ["O", 0.7602, 0.2901, 0.4559], ["Si", 0.3042, 0.2005, 0.6425], ["Si", 0.8337, 0.752, 0.5023], ["O", 0.5563, 0.2734, 0.5577], ["Ca", 0.8129, 0.9923, 0.4658], ["Si", 0.9751, 0.2821, 0.7092], ["Ca", 0.6415, 0.3767, 0.6729], ["O", 0.4237, 0.885, 0.587], ["O", 0.014, 0.9111, 0.7754], ["O", 0.1395, 0.1312, 0.4233], ["O", 0.4844, 0.6421, 0.532], ["Ca", 0.1022, 0.771, 0.4881], ["O", 0.7276, 0.4971, 0.9459], ["Si", 0.4452, 0.5081, 0.8578], ["Si", 0.3507, 0.0116, 0.5728], ["O", 0.126, 0.6351, 0.4242], ["Ca", 0.1327, 0.2669, 0.7832], ["O", 0.4472, 0.0604, 0.5373], ["O", 0.54, 0.9799, 0.9167], ["O", 0.3455, 0.5445, 0.5869], ["O", 0.3396, 0.5347, 0.8237], ["O", 0.2846, 0.2212, 0.9148], ["O", 0.9017, 0.1562, 0.502], ["O", 0.4684, 0.4644, 0.4495], ["Si", 0.4558, 0.6504, 0.686], ["Si", 0.1653, 0.1563, 0.9342], ["O", 0.5456, 0.4178, 0.612], ["O", 0.2106, 0.0347, 0.9589], ["O", 0.411, 0.5164, 0.6646], ["O", 0.5097, 0.9478, 0.4553], ["O", 0.6304, 0.9557, 0.7885], ["Si", 0.5536, 0.8399, 0.8084], ["O", 0.7668, 0.7659, 0.7305], ["Si", 0.6675, 0.0635, 0.6616], ["O", 0.6137, 0.1991, 0.9039], ["O", 0.003, 0.1207, 0.8225], ["O", 0.7137, 0.1547, 0.775], ["Si", 0.1022, 0.629, 0.9347], ["O", 0.0125, 0.1339, 0.7149], ["Si", 0.8618, 0.2194, 0.6258], ["O", 0.6002, 0.5154, 0.8458], ["O", 0.2492, 0.0755, 0.7286], ["O", 0.2705, 0.3203, 0.4489], ["Si", 0.2034, 0.5886, 0.812], ["Si", 0.984, 0.4785, 0.8614], ["Ca", 0.6473, 0.6504, 0.9068], ["O", 0.7669, 0.3399, 0.5336], ["O", 0.8874, 0.3047, 0.7489], ["O", 0.8068, 0.0868, 0.6437], ["O", 0.1685, 0.7457, 0.912], ["O", 0.8332, 0.1413, 0.8778], ["O", 0.3222, 0.2939, 0.7568], ["Si", 0.529, 0.1756, 0.5226], ["Si", 0.1631, 0.818, 0.8694], ["O", 0.4277, 0.3636, 0.8701], ["Si", 0.5847, 0.1021, 0.9385], ["O", 0.5505, 0.7307, 0.9608], ["O", 0.8841, 0.3657, 0.9844], ["O", 0.2013, 0.551, 0.9603], ["O", 0.2099, 0.2811, 0.8422], ["Ca", 0.6599, 0.0432, 0.8589], ["O", 0.9886, 0.4459, 0.4492], ["O", 0.8638, 0.8792, 0.9868], ["O", 0.483, 0.1034, 0.7466], ["O", 0.1725, 0.1403, 0.6557], ["O", 0.0945, 0.3617, 0.7174], ["O", 0.3939, 0.121, 0.85], ["O", 0.4137, 0.8993, 0.811], ["O", 0.9653, 0.3317, 0.8691], ["O", 0.8989, 0.298, 0.6676], ["O", 0.3768, 0.224, 0.6843], ["O", 0.6998, 0.7183, 0.5198], ["Si", 0.3836, 0.3718, 0.4753], ["O", 0.6788, 0.5191, 0.5637], ["O", 0.2208, 0.9852, 0.5527], ["O", 0.2757, 0.801, 0.4492], ["O", 0.3602, 0.1063, 0.6102], ["O", 0.0851, 0.5031, 0.8273], ["O", 0.6176, 0.7421, 0.5916], ["O", 0.1924, 0.7216, 0.8345], ["O", 0.2522, 0.6801, 0.525], ["Ca", 0.2075, 0.8107, 0.7423], ["O", 0.3049, 0.338, 0.623], ["Si", 0.3465, 0.5789, 0.5391], ["O", 0.0987, 0.9208, 0.6937], ["O", 0.7098, 0.0673, 0.9651], ["Si", 0.3266, 0.2522, 0.868], ["Ca", 0.7519, 0.3312, 0.8971], ["Si", 0.7452, 0.2984, 0.7651], ["O", 0.6493, 0.111, 0.4211], ["Si", 0.6654, 0.6765, 0.7463], ["O", 0.7949, 0.7798, 0.4536], ["O", 0.3642, 0.3772, 0.9879], ["O", 0.0016, 0.6937, 0.9628], ["O", 0.7532, 0.3175, 0.6102], ["Si", 0.9699, 0.1772, 0.8674], ["O", 0.029, 0.5452, 0.9023], ["Si", 0.3284, 0.9956, 0.8351], ["O", 0.6052, 0.8173, 0.8529], ["O", 0.5959, 0.1863, 0.6623], ["O", 0.2784, 0.9154, 0.8745]]}, "structure_after_r2scan": {"lattice_angstrom": [[10.88, 0.0, 0.0], [0.0, 10.88, 0.0], [0.0, 0.0, 33.283]], "sites_fractional": [["Si", 0.0415, 0.014, 0.4084], ["Si", 0.2271, 0.2363, 0.4067], ["Si", 0.0272, 0.5164, 0.4087], ["Si", 0.229, 0.7347, 0.4061], ["Si", 0.5287, 0.0093, 0.4106], ["Si", 0.7287, 0.2319, 0.408], ["Si", 0.5231, 0.516, 0.4072], ["Si", 0.7281, 0.7203, 0.4106], ["Si", 0.1268, 0.3776, 0.3655], ["Si", 0.3812, 0.1246, 0.3719], ["Si", 0.1312, 0.8756, 0.3637], ["Si", 0.3766, 0.624, 0.369], ["Si", 0.6269, 0.374, 0.3669], ["Si", 0.8836, 0.1254, 0.3713], ["Si", 0.6299, 0.8699, 0.3684], ["Si", 0.8777, 0.6223, 0.3703], ["Si", 0.9991, 0.251, 0.327], ["Si", 0.2581, 0.0044, 0.3267], ["Si", 0.9966, 0.7504, 0.3269], ["Si", 0.2542, 0.5008, 0.3262], ["Si", 0.498, 0.249, 0.3274], ["Si", 0.7553, 0.0006, 0.3284], ["Si", 0.5, 0.75, 0.3273], ["Si", 0.7537, 0.5008, 0.3272], ["Si", 0.125, 0.125, 0.286], ["Si", 0.375, 0.375, 0.286], ["Si", 0.125, 0.625, 0.286], ["Si", 0.375, 0.875, 0.286], ["Si", 0.625, 0.125, 0.286], ["Si", 0.875, 0.375, 0.286], ["Si", 0.625, 0.625, 0.286], ["Si", 0.875, 0.875, 0.286], ["Si", 0.0, 0.0, 0.2452], ["Si", 0.25, 0.25, 0.2452], ["Si", 0.0, 0.5, 0.2452], ["Si", 0.25, 0.75, 0.2452], ["Si", 0.5, 0.0, 0.2452], ["Si", 0.75, 0.25, 0.2452], ["Si", 0.5, 0.5, 0.2452], ["Si", 0.75, 0.75, 0.2452], ["Si", 0.125, 0.375, 0.2043], ["Si", 0.375, 0.125, 0.2043], ["Si", 0.125, 0.875, 0.2043], ["Si", 0.375, 0.625, 0.2043], ["Si", 0.625, 0.375, 0.2043], ["Si", 0.875, 0.125, 0.2043], ["Si", 0.625, 0.875, 0.2043], ["Si", 0.875, 0.625, 0.2043], ["Si", 0.0, 0.25, 0.1634], ["Si", 0.25, 0.0, 0.1634], ["Si", 0.0, 0.75, 0.1634], ["Si", 0.25, 0.5, 0.1634], ["Si", 0.5, 0.25, 0.1634], ["Si", 0.75, 0.0, 0.1634], ["Si", 0.5, 0.75, 0.1634], ["Si", 0.75, 0.5, 0.1634], ["Si", 0.125, 0.125, 0.1226], ["Si", 0.375, 0.375, 0.1226], ["Si", 0.125, 0.625, 0.1226], ["Si", 0.375, 0.875, 0.1226], ["Si", 0.625, 0.125, 0.1226], ["Si", 0.875, 0.375, 0.1226], ["Si", 0.625, 0.625, 0.1226], ["Si", 0.875, 0.875, 0.1226], ["Si", 0.005, 0.9973, 0.0822], ["Si", 0.2427, 0.2528, 0.0835], ["Si", 0.9948, 0.5076, 0.0813], ["Si", 0.2484, 0.7477, 0.0805], ["Si", 0.4974, 0.0044, 0.0819], ["Si", 0.7489, 0.2482, 0.0812], ["Si", 0.501, 0.5015, 0.0803], ["Si", 0.743, 0.7519, 0.0806], ["Si", 0.1273, 0.3857, 0.0428], ["Si", 0.3586, 0.1226, 0.0435], ["Si", 0.1199, 0.8695, 0.0386], ["Si", 0.3771, 0.6286, 0.0382], ["Si", 0.6198, 0.3683, 0.0389], ["Si", 0.8834, 0.1237, 0.0424], ["Si", 0.6217, 0.8844, 0.0394], ["Si", 0.8614, 0.6229, 0.0382], ["Si", 0.9952, 0.2684, 0.0046], ["Si", 0.2662, 0.9751, 0.9993], ["Si", 0.9609, 0.7751, 0.0002], ["Si", 0.2655, 0.4854, 0.9991], ["Si", 0.4561, 0.2681, 0.0041], ["Si", 0.7701, 0.9932, 0.0011], ["Si", 0.4831, 0.7757, 0.9983], ["Si", 0.769, 0.4626, 0.9974], ["Ca", 0.4401, 0.8171, 0.9063], ["O", 0.4368, 0.5958, 0.8894], ["O", 0.6229, 0.6187, 0.4234], ["O", 0.187, 0.0119, 0.8061], ["O", 0.6551, 0.1203, 0.5034], ["O", 0.7549, 0.3492, 0.8053], ["O", 0.1589, 0.5566, 0.7639], ["O", 0.9183, 0.6433, 0.5059], ["Ca", 0.2613, 0.4454, 0.7182], ["O", 0.066, 0.1043, 0.8949], ["O", 0.5691, 0.6024, 0.7091], ["Si", 0.6184, 0.0522, 0.7462], ["O", 0.8818, 0.8789, 0.5169], ["Si", 0.0422, 0.9666, 0.8114], ["O", 0.0387, 0.8776, 0.8516], ["O", 0.0581, 0.2249, 0.9615], ["O", 0.8271, 0.518, 0.8526], ["Ca", 0.8846, 0.8998, 0.7165], ["Ca", 0.0048, 0.0459, 0.5449], ["Ca", 0.3962, 0.8395, 0.4954], ["Si", 0.6028, 0.6449, 0.5526], ["O", 0.3704, 0.874, 0.9829], ["O", 0.9502, 0.1918, 0.5877], ["O", 0.0008, 0.9369, 0.4472], ["Si", 0.3883, 0.4449, 0.6159], ["Si", 0.1293, 0.0378, 0.6911], ["O", 0.6897, 0.007, 0.7051], ["O", 0.6008, 0.9341, 0.6344], ["O", 0.4466, 0.2375, 0.4854], ["O", 0.7165, 0.5746, 0.7799], ["O", 0.4544, 0.7555, 0.6566], ["Si", 0.3543, 0.1639, 0.7263], ["Si", 0.645, 0.3624, 0.5711], ["Ca", 0.9251, 0.4447, 0.5077], ["Si", 0.7652, 0.2235, 0.4981], ["Si", 0.7172, 0.4866, 0.8183], ["O", 0.4884, 0.1718, 0.9687], ["O", 0.3257, 0.6571, 0.7151], ["O", 0.5423, 0.7305, 0.7733], ["Si", 0.5133, 0.8251, 0.6184], ["O", 0.6685, 0.365, 0.7297], ["O", 0.3325, 0.4425, 0.512], ["O", 0.751, 0.289, 0.4536], ["Si", 0.2938, 0.1931, 0.6388], ["Si", 0.8204, 0.7516, 0.5029], ["O", 0.546, 0.2589, 0.5551], ["Ca", 0.8058, 0.9874, 0.4624], ["Si", 0.9716, 0.256, 0.7034], ["Ca", 0.6262, 0.3679, 0.6677], ["O", 0.407, 0.8775, 0.5884], ["O", 0.0015, 0.8975, 0.7722], ["O", 0.134, 0.1271, 0.4217], ["O", 0.4711, 0.6417, 0.5287], ["Ca", 0.0881, 0.7621, 0.4842], ["O", 0.7239, 0.4759, 0.9514], ["Si", 0.4347, 0.4926, 0.8553], ["Si", 0.3433, 0.005, 0.5712], ["O", 0.1202, 0.6344, 0.4214], ["Ca", 0.1275, 0.2344, 0.7783], ["O", 0.443, 0.0431, 0.5349], ["O", 0.5449, 0.9876, 0.9161], ["O", 0.3315, 0.5401, 0.5838], ["O", 0.3276, 0.5215, 0.8217], ["O", 0.2651, 0.2197, 0.913], ["O", 0.8916, 0.1508, 0.4984], ["O", 0.4686, 0.4513, 0.4477], ["Si", 0.4398, 0.6394, 0.6864], ["Si", 0.1509, 0.1463, 0.9325], ["O", 0.529, 0.4083, 0.6072], ["O", 0.2034, 0.0307, 0.9581], ["O", 0.4023, 0.5095, 0.661], ["O", 0.5026, 0.9474, 0.4529], ["O", 0.6242, 0.952, 0.7826], ["Si", 0.5357, 0.8465, 0.8029], ["O", 0.7558, 0.751, 0.7279], ["Si", 0.659, 0.0539, 0.6571], ["O", 0.6205, 0.2105, 0.9051], ["O", 0.9807, 0.1033, 0.8201], ["O", 0.6992, 0.1547, 0.7687], ["Si", 0.091, 0.6142, 0.9327], ["O", 0.9998, 0.1052, 0.7059], ["Si", 0.8494, 0.2146, 0.6206], ["O", 0.5855, 0.4946, 0.8418], ["O", 0.2382, 0.065, 0.7248], ["O", 0.2631, 0.3191, 0.4463], ["Si", 0.1886, 0.5647, 0.8101], ["Si", 0.9655, 0.4631, 0.865], ["Ca", 0.6325, 0.6017, 0.9115], ["O", 0.7533, 0.331, 0.5312], ["O", 0.8947, 0.2777, 0.7453], ["O", 0.792, 0.0802, 0.6354], ["O", 0.1568, 0.7046, 0.8997], ["O", 0.829, 0.1149, 0.8805], ["O", 0.3209, 0.2731, 0.7559], ["Si", 0.5194, 0.1623, 0.5197], ["Si", 0.1578, 0.7931, 0.8612], ["O", 0.4109, 0.3495, 0.8673], ["Si", 0.5853, 0.11, 0.9382], ["O", 0.544, 0.7243, 0.9575], ["O", 0.8807, 0.3573, 0.9889], ["O", 0.1932, 0.5419, 0.959], ["O", 0.1928, 0.2695, 0.8381], ["Ca", 0.6436, 0.0571, 0.8572], ["O", 0.9839, 0.4472, 0.4479], ["O", 0.8642, 0.8832, 0.9845], ["O", 0.4775, 0.087, 0.7373], ["O", 0.1705, 0.1139, 0.6506], ["O", 0.098, 0.325, 0.7099], ["O", 0.3747, 0.1091, 0.8494], ["O", 0.3965, 0.9081, 0.7999], ["O", 0.9516, 0.3136, 0.87], ["O", 0.8904, 0.2834, 0.6635], ["O", 0.3616, 0.222, 0.6812], ["O", 0.6892, 0.7265, 0.5241], ["Si", 0.3776, 0.364, 0.4732], ["O", 0.6604, 0.5105, 0.5584], ["O", 0.213, 0.9838, 0.551], ["O", 0.265, 0.802, 0.4473], ["O", 0.3601, 0.1085, 0.6057], ["O", 0.0738, 0.5031, 0.8352], ["O", 0.5891, 0.7192, 0.5945], ["O", 0.1852, 0.7144, 0.8208], ["O", 0.2375, 0.6727, 0.5215], ["Ca", 0.1824, 0.7734, 0.7431], ["O", 0.2884, 0.3326, 0.6202], ["Si", 0.3346, 0.5749, 0.5358], ["O", 0.0974, 0.895, 0.6914], ["O", 0.7156, 0.0842, 0.9652], ["Si", 0.3066, 0.2428, 0.8658], ["Ca", 0.7959, 0.2773, 0.926], ["Si", 0.7509, 0.2927, 0.7596], ["O", 0.6441, 0.1092, 0.4182], ["Si", 0.6529, 0.6664, 0.746], ["O", 0.7791, 0.7756, 0.4542], ["O", 0.3642, 0.377, 0.9861], ["O", 0.0093, 0.7059, 0.9594], ["O", 0.7398, 0.3149, 0.6073], ["Si", 0.959, 0.1592, 0.8658], ["O", 0.0001, 0.5192, 0.9091], ["Si", 0.3128, 0.9867, 0.8306], ["O", 0.5711, 0.8361, 0.8491], ["O", 0.5836, 0.1747, 0.6599], ["O", 0.2741, 0.8896, 0.8673]]}, "definitions": "The barrier for holes is the channel's valence edge less the insulator's, and that for electrons is the insulator's conduction edge less the channel's. By our own rule, the glass's valence edge passes over one filled level for every 20 anions, which in oxides usually puts it 0.2 to 0.7 eV under the highest, and with nitrogen can put it further. Its conduction edge passes over up to as many empty levels that are spread over fewer than ten atoms.", "run_times": ["r²SCAN and HSE06 on the channel's crystal in our DFT code (8 atoms): 26 s on 16 vCPUs (Intel Xeon).", "melt, quench and vibrations of the glass with PET-MAD, 6 runs (116 atoms): 2,373 to 3,043 s each on 4 vCPUs (AMD EPYC).", "r²SCAN relaxation of the glass in our DFT code, 6 runs (116 atoms): 282 to 1,093 s each on 16 vCPUs (AMD EPYC, Intel Xeon).", "levels of the glass in our DFT code, once with HSE06 and twice with dielectric-dependent PBE0, 6 runs (116 atoms): 269 to 482 s each on 16 vCPUs (AMD EPYC, Intel Xeon).", "melt and quench of the insulator on the channel with PET-MAD, 10 runs (231 atoms): 1,074 to 1,329 s each on 16 vCPUs (AMD EPYC).", "r²SCAN relaxation of the stack in our DFT code, 10 runs (231 atoms): 132 to 543 s each on 16 vCPUs (AMD EPYC, Intel Xeon)."]}